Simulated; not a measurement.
{"formula": "Cs2La10Co2I17", "space_group": "C2/m", "property": "electric field gradients and quadrupole couplings", "method": {"name": "r²SCAN+rVV10", "program": "dft", "known_error": "In our tests on 74 crystals, none a known magnet or with a U, 83 quadrupole couplings lay typically 10% from the measured ones, but small ones can be far off, and in four salts with nearly degenerate d orbitals Fe's Mössbauer splittings were mostly 1.6 to 3 times too large."}, "notes": ["The gradients are for atoms at rest. Vzz is the tensor's principal value of largest size. A coupling is the size of eQVzz/h, for the isotope's tabulated quadrupole moment Q (Stone, IAEA, INDC(NDS)-0833, 2021). A site's number counts its element's sites in the structure's order.", "Spin–orbit coupling is left out, which can move the gradients at and beside I. In our tests it moved some heavy elements' by next to nothing, and Bi's in Bi₂Se₃ by over half.", "The gradients are those of the magnetic state, whose order, uneven filling of the orbitals or slight distortion can give a site a gradient or an asymmetry that the structure's symmetry forbids. Where it makes a site's atoms differ, the largest is given. An NQR line leaves out the hyperfine field of that order, which would split it.", "The remaining notes are on the crystal's structure and ground state.", "r²SCAN+rVV10 can choose the wrong magnetic order, or give one to a crystal that really has none."], "caution": "Some of these results are doubtful; see the notes after them.", "values": {"sites": {"Cs": {"Vzz_1e21_V_per_m2": -1.88, "asymmetry": 0.11, "isotope": "133Cs", "quadrupole_coupling_size_MHz": 0.156, "highest_NQR_line_MHz": 0.033}, "La1": {"Vzz_1e21_V_per_m2": 7.64, "asymmetry": 0.95, "isotope": "139La", "quadrupole_coupling_size_MHz": 38.0, "highest_NQR_line_MHz": 7.36}, "La2": {"Vzz_1e21_V_per_m2": 11.5, "asymmetry": 0.64, "isotope": "139La", "quadrupole_coupling_size_MHz": 57.3, "highest_NQR_line_MHz": 11.7}, "La3": {"Vzz_1e21_V_per_m2": -7.26, "asymmetry": 0.57, "isotope": "139La", "quadrupole_coupling_size_MHz": 36.1, "highest_NQR_line_MHz": 7.48}, "La4": {"Vzz_1e21_V_per_m2": -6.18, "asymmetry": 0.09, "isotope": "139La", "quadrupole_coupling_size_MHz": 30.8, "highest_NQR_line_MHz": 6.59}, "Co": {"Vzz_1e21_V_per_m2": 19.4, "asymmetry": 0.17, "isotope": "59Co", "quadrupole_coupling_size_MHz": 197, "highest_NQR_line_MHz": 42.0}, "I1": {"Vzz_1e21_V_per_m2": -15.4, "asymmetry": 0.81, "Vzz_axis": "along b", "isotope": "127I", "quadrupole_coupling_size_MHz": 257, "highest_NQR_line_MHz": 70.1}, "I2": {"Vzz_1e21_V_per_m2": -11.4, "asymmetry": 0.79, "Vzz_axis": "along b", "isotope": "127I", "quadrupole_coupling_size_MHz": 189, "highest_NQR_line_MHz": 51.8}, "I3": {"Vzz_1e21_V_per_m2": -11.4, "asymmetry": 0.61, "Vzz_axis": "along b", "isotope": "127I", "quadrupole_coupling_size_MHz": 189, "highest_NQR_line_MHz": 53.4}, "I4": {"Vzz_1e21_V_per_m2": 5.83, "asymmetry": 0.96, "Vzz_axis": "at 33° to its shortest bond (to La)", "isotope": "127I", "quadrupole_coupling_size_MHz": 97.1, "highest_NQR_line_MHz": 25.9}, "I5": {"Vzz_1e21_V_per_m2": -13.4, "asymmetry": 0.64, "Vzz_axis": "at 90° to its shortest bond (to La)", "isotope": "127I", "quadrupole_coupling_size_MHz": 223, "highest_NQR_line_MHz": 62.7}, "I6": {"Vzz_1e21_V_per_m2": -8.17, "asymmetry": 0.68, "Vzz_axis": "at 71° to its shortest bond (to La)", "isotope": "127I", "quadrupole_coupling_size_MHz": 136, "highest_NQR_line_MHz": 37.9}}}, "structure": {"cell": {"a": 13.892, "b": 19.122, "c": 9.675, "beta": 94.78}, "sites": [["Cs", "4g", 0, 0.3303, 0], ["La", "4i", 0.0722, 0, 0.665], ["La", "4i", 0.2005, 0, 0.1994], ["La", "4i", 0.3349, 0, 0.5629], ["La", "8j", 0.1393, 0.1545, 0.431], ["Co", "4i", 0.1502, 0, 0.4262], ["I", "2a", 0, 0, 0], ["I", "4i", 0.2863, 0, 0.8776], ["I", "4i", 0.4382, 0, 0.2724], ["I", "8j", 0.0724, 0.1735, 0.7423], ["I", "8j", 0.1393, 0.3313, 0.4165], ["I", "8j", 0.2257, 0.1677, 0.1379]], "relaxed_in": "r²SCAN+rVV10", "starting_structure": "a calculated one from the Open Quantum Materials Database"}, "ground_state": {"method": "r²SCAN+rVV10", "program": "dft", "energy_above_hull_meV_per_atom": 0, "magnetic_order": "antiferromagnetic"}, "notes_on_the_results": {"notes": ["By Löwdin's projections, I1's p orbital along the axis of Vzz holds 1.87 electrons, and the two across it 1.72 each on average; I2's p orbital along the axis of Vzz holds 1.86 electrons, and the two across it 1.74 each on average; I5's p orbital along the axis of Vzz holds 1.86 electrons, and the two across it 1.74 each on average. These counts move charge from anions to cations, so they compare only between sites with like neighbours, and to about 0.03 electron. In our tests an imbalance of under 0.2 electron followed the gradient poorly.", "Where the asymmetry is near 1, Vzz's sign and axis say little.", "The remaining notes are on the crystal's structure and ground state.", "The ground state's band edges weren't searched for again with spin–orbit coupling, so its gap with that may be too wide.", "In r²SCAN+rVV10, a gap as narrow as this crystal's is often half the real one, or less."]}, "run_times": {"this_property": ["r²SCAN+rVV10 single point with electric field gradients (62 atoms, 48 k-points, spin-polarised): 14 min on 32 vCPUs (Intel Xeon).", "r²SCAN+rVV10 single point (62 atoms, 48 k-points, spin-polarised): 27 min on 32 vCPUs (Intel Xeon).", "Together these used 22 vCPU-hours."]}}